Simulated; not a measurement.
{"formula": "NpMoO4(OH)2", "space_group": "P-1", "property": "band gap", "method": {"name": "HSE06, without phonons or spin–orbit coupling", "program": "dft", "known_error": "We have no test on such magnets, and in our tests on four magnetic dioxides of actinides HSE06 missed the measured gap by 0.3 eV on average."}, "notes": ["Spin–orbit coupling, which is left out, splits a partly filled f shell, and may change this gap markedly.", "Coordinates of k are in the reciprocal axes of the conventional cell.", "The remaining notes are on the crystal's structure and ground state.", "A partly filled 5f shell has several states in r²SCAN, and a calculation can end in one that is up to 0.1 eV per atom above the lowest, with another gap and another ranking of the magnetic orders.", "The ground state's moments on neptunium are the spins alone, without the orbital moments that spin–orbit coupling brings. The real moments on neptunium, and their order, may be quite different, or they may vanish.", "r²SCAN puts the filled 5f levels of neptunium too high and the empty ones too low, so the real gap may be much wider than r²SCAN's, as it was by 1.5 to 2 eV in our tests of three dioxides.", "r²SCAN can choose the wrong magnetic order, or give one to a crystal that really has none."], "caution": "The crystal's structure or ground state is in some doubt; see the notes after the results.", "structure": {"cell": {"a": 4.999, "b": 5.044, "c": 5.642, "alpha": 64.67, "beta": 67.26, "gamma": 63.9}, "sites": [["Np", "1a", 0, 0, 0], ["Mo", "1h", 0.5, 0.5, 0.5], ["O", "2i", 0.1465, 0.4102, 0.7311], ["O", "2i", 0.2633, 0.8671, 0.2824], ["O", "2i", 0.4496, 0.7389, 0.735], ["H", "2i", 0.3733, 0.2076, 0.2918]], "relaxed_in": "r²SCAN", "starting_structure": "a calculated one from the Alexandria database"}, "values": {"band_gap_eV": 2.0, "gap_type": "direct", "valence_top_at": "zone-boundary point k = (0.5, 0.5, 0)", "conduction_bottom_at": "zone-boundary point k = (0.5, 0.5, 0)", "least_direct_gap_eV": 2.0, "band_gap_with_spin_orbit_eV": null}, "ground_state": {"method": "r²SCAN", "program": "dft", "energy_above_hull_meV_per_atom": 111, "band_gap_eV": 0.6, "band_gap_with_spin_orbit_eV": 0.47, "magnetic_order": "ferromagnetic", "kind_of_order_is_decided_in_this_method": false}, "notes_on_the_results": {"notes": ["Both edges belong to the majority spin.", "HSE06 with spin–orbit coupling isn't set up here for magnets. The change that the coupling makes in r²SCAN would leave a gap of 1.87 eV, but what it does to this partly filled shell there needn't hold in HSE06.", "The remaining notes are on the crystal's structure and ground state.", "The magnetic order is undecided, since the lowest states are too close to rank with confidence.", "The gap depends on the order: in r²SCAN and on the same k-points, another state, with opposed spins and no net moment, has a gap that is 0.18 eV wider."]}, "run_times": {"this_property": ["HSE06 single point with band energies, 2 runs (10 atoms, 72 k-points, bands at 7 k-points, spin-polarised): 2.5 to 5.1 min each on 16 vCPUs.", "PBEsol+U single point, 2 runs (10 atoms, 3×3×3 k-mesh, spin-polarised): 10 to 65 s each on 4 vCPUs (Intel Xeon).", "PBEsol+U search for the lowest filling of the orbitals (10 atoms, 3×3×3 k-mesh, spin-polarised, light settings): 1.8 min on 4 vCPUs (Intel Xeon).", "Together these used 2.2 vCPU-hours."]}}